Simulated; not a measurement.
{"formula": "CsCuZrSeS2", "space_group": "Cmcm", "property": "refractive index and optical absorption", "method": {"name": "r²SCAN+rVV10 by independent particles, moved to HSE06's gap, without excitons, local fields, phonons or spin–orbit coupling", "program": "dft", "known_error": "In our tests on 54 crystals with direct gaps over 1.2 eV, it missed the refractive index measured below the gap by 3% on average, while Abbe numbers were about a quarter too high, and absorption near the edge was often only half the measured."}, "notes": ["The onsets share the error of HSE06's gap. In our tests on nine compounds of Cu with an early transition metal, HSE06 was usually too wide, by 0.3 eV on average, and in two such oxides of Ag it was within 0.25.", "The remaining notes are on the crystal's structure and ground state.", "r²SCAN+rVV10 puts Cu's and Ag's filled d levels too high, so such a compound's gap is typically 0.6 to 1.1 eV too narrow, and can close."], "caution": "Some of these results are doubtful; see the notes after them.", "structure": {"cell": {"a": 3.8, "b": 15.646, "c": 10.04}, "sites": [["Cs", "4c", 0, 0.248, 0.25], ["Cu", "4c", 0, 0.5338, 0.25], ["Zr", "4a", 0, 0, 0], ["Se", "4c", 0, 0.9359, 0.25], ["S", "8f", 0, 0.3922, 0.5552]], "relaxed_in": "r²SCAN+rVV10", "starting_structure": "a calculated one from the Open Quantum Materials Database"}, "values": {"refractive_index_at_long_wavelengths": 2.68, "electronic_permittivity": 7.19, "refractive_index_at_589_nm": 3.11, "refractive_index_at_589_nm_by_polarisation": {"along a": 3.05, "along b": 2.63, "along c": 3.59}, "birefringence_at_long_wavelengths": 0.514, "birefringence_at_589_nm": 0.963, "abbe_number": null, "onset_of_direct_absorption_at_1_per_μm_eV": 1.24, "onset_above_band_gap_eV": 0.04, "onset_of_direct_absorption_at_10_per_μm_eV": 2.5, "direct_absorption_at_589_nm_per_μm": 5.3, "efficiency_of_an_ideal_solar_cell_0.5_μm_thick_by_direct_absorption_percent": 27.8}, "ground_state": {"method": "r²SCAN+rVV10", "program": "dft", "energy_above_hull_meV_per_atom": 15, "magnetic_order": "none"}, "notes_on_the_results": {"notes": ["Every transition is moved up by 0.56 eV, which makes the least direct gap 1.20 eV, as in HSE06. That is also its band gap.", "The transition across r²SCAN+rVV10's least direct gap, at Γ, is weak: its Kane energy 2|p|²/m is 0.12 eV, as a mean over polarisations (0.36 along a, 0.00 along b and 0.00 along c). The first transition at that point whose mean Kane energy is 1 eV or more lies 1.15 eV higher.", "Some polarisation reaches 1 per μm at 1.21 eV, and at 2.06 eV all of them do, a spread of 0.85 eV. By axis, it is first reached at 1.21 eV along a, 2.06 eV along b and 1.96 eV along c.", "Up to 8 eV, the mean ε₂, smoothed by 0.1 eV, has peaks of 0.67 at 1.4 eV, 10 at 3.0 eV and 7.7 at 6.4 eV.", "Light of 589 nm lies above the direct gap, so the index there is the real part of a complex one, which we haven't tested and which can change fast with the wavelength. The mean index rises by 0.3739 from 656 to 486 nm, for an Abbe number of 5.7, which doesn't count, since the crystal absorbs at or near those wavelengths.", "Sunlight (AM1.5G) offers 40.1 mA/cm² above the band gap of 1.20 eV, of which a film 500 nm thick on a mirror, with no reflection at its front, absorbs 33.6. With only the radiative loss of a perfect absorber with that gap, a film's efficiency would be 27.8%."]}, "run_times": {"this_property": ["HSE06 single point with band energies (12 atoms, 81 k-points, bands at 5 k-points): 36 s on 16 vCPUs (Intel Xeon).", "r²SCAN+rVV10 single point with independent-particle optics (12 atoms, 120 k-points, 60-point k-mesh for the optics, 133 bands, k·p interpolation between the k-points): 2.0 min on 4 vCPUs (Intel Xeon).", "r²SCAN+rVV10 single point with independent-particle optics (12 atoms, 120 k-points, 1 k-point for the optics, 29 empty bands): 73 s on 4 vCPUs (Intel Xeon).", "Together these used 22 vCPU-minutes."]}}